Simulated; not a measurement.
{"formula": "CaZnIn5", "space_group": "P4/mmm", "property": "electric field gradients and quadrupole couplings", "method": {"name": "r²SCAN", "program": "dft", "known_error": "In our tests on 74 crystals, 83 quadrupole couplings of various elements lay typically 10% from the measured ones, and within 25% four times in five, though small ones can be far off."}, "notes": ["The gradients are for atoms at rest. Vzz is the tensor's principal value of largest size. A coupling is the size of eQVzz/h, for the isotope's tabulated quadrupole moment Q (Stone, IAEA, INDC(NDS)-0833, 2021). A site's number counts its element's sites in the structure's order.", "Spin–orbit coupling is left out, which can move the gradients at and beside In. In our tests it moved some heavy elements' by next to nothing, and Bi's in Bi₂Se₃ by over half."], "caution": "Some of these results are doubtful; see the notes after them.", "values": {"sites": {"Ca": {"Vzz_1e21_V_per_m2": 0.24, "asymmetry": 0.0, "isotope": "43Ca", "quadrupole_coupling_size_MHz": 0.237, "highest_NQR_line_MHz": 0.051}, "Zn": {"Vzz_1e21_V_per_m2": 0.14, "asymmetry": 0.0, "isotope": "67Zn", "quadrupole_coupling_size_MHz": 0.403, "highest_NQR_line_MHz": 0.121}, "In1": {"Vzz_1e21_V_per_m2": 7.54, "asymmetry": 0.0, "Vzz_axis": "along c", "isotope": "115In", "quadrupole_coupling_size_MHz": 141, "highest_NQR_line_MHz": 23.5}, "In2": {"Vzz_1e21_V_per_m2": 9.91, "asymmetry": 0.06, "Vzz_axis": "at right angles to c", "isotope": "115In", "quadrupole_coupling_size_MHz": 185, "highest_NQR_line_MHz": 30.8}}}, "structure": {"cell": {"a": 4.808, "c": 7.551}, "sites": [["Ca", "1a", 0, 0, 0], ["Zn", "1b", 0, 0, 0.5], ["In", "1c", 0.5, 0.5, 0], ["In", "4i", 0, 0.5, 0.2952]], "relaxed_in": "r²SCAN", "starting_structure": "a calculated one from the Alexandria database"}, "ground_state": {"method": "r²SCAN", "program": "dft", "energy_above_hull_meV_per_atom": 40, "magnetic_order": "none"}, "notes_on_the_results": {"notes": ["By Löwdin's projections, In1's p orbital along the axis of Vzz holds 0.59 electrons, and the two across it 0.72 each on average; In2's p orbital along the axis of Vzz holds 0.55 electrons, and the two across it 0.76 each on average. These counts move charge from anions to cations, so they compare only between sites with like neighbours, and to about 0.03 electron. In our tests such counts followed large changes of a gradient, but not always those of about 10%.", "At Ca and Zn, a coarser mesh of k-points may change the gradient by up to a quarter, or by 0.04 × 10²¹ V/m² where it is small."]}, "run_times": {"this_property": ["r²SCAN single point with electric field gradients (7 atoms, 2,268 k-points): 12 s on 16 vCPUs (AMD EPYC).", "r²SCAN single point with electric field gradients (7 atoms, 1,210 k-points): 21 s on 4 vCPUs (AMD EPYC).", "r²SCAN single point (7 atoms, 500 k-points): 21 s on 4 vCPUs (AMD EPYC).", "Together these used 6.0 vCPU-minutes."]}}